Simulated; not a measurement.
{"formula": "La2Hf2O7", "space_group": "Fd-3m", "property": "elastic stiffness", "method": {"name": "r²SCAN, from the stresses under strains of about 1% with the atoms relaxed, at 0 K", "program": "dft", "known_error": "In our tests of r²SCAN on semiconductors and insulators without moments, the bulk modulus was typically 6% from the measured one (167 crystals), and the shear modulus 4%, mostly too high (57)."}, "notes": ["The constants are the independent ones, in Voigt's notation.", "The first three moduli are a polycrystal's, as Hill's means of Reuss's and Voigt's bounds, and they give the sound speeds and the Debye temperature. The hydrostatic bulk modulus is a single crystal's, in the limit of zero pressure. The minimum conductivity is Cahill's estimate of what vibrations alone would carry in the same solid fully disordered, at high temperature, and isn't the crystal's.", "An elastically stable crystal can still have unstable vibrations.", "The values leave out spin–orbit coupling.", "The remaining notes are on the crystal's structure and ground state.", "The gap in r²SCAN is typically 20 to 30% too narrow, by our tests."], "caution": "The crystal's structure or ground state is in some doubt; see the notes after the results.", "values": {"bulk_modulus_GPa": 175, "shear_modulus_GPa": 94.6, "young_modulus_GPa": 241, "poisson_ratio": 0.27, "elastically_stable": true, "elastic_constants_GPa": {"C11": 292, "C12": 117, "C44": 99.9}, "density_g_per_cm3": 7.93, "hydrostatic_bulk_modulus_GPa": 175, "bulk_modulus_bounds_GPa": [175, 175], "shear_modulus_bounds_GPa": [94.4, 94.9], "universal_anisotropy_index": 0.02, "bulk_over_shear_modulus": 1.85, "young_moduli_along_x_y_z_GPa": [225, 225, 225], "linear_compressibilities_along_x_y_z_per_TPa": [1.9, 1.9, 1.9], "longitudinal_sound_speed_km_per_s": 6.17, "transverse_sound_speed_km_per_s": 3.45, "mean_sound_speed_km_per_s": 3.84, "debye_temperature_K": 473, "minimum_lattice_thermal_conductivity_W_per_m_K": 1.2}, "measured": ["Measured: density 7.84 g/cm³ (pyrochlore)."], "structure": {"origin_choice": 2, "cell": {"a": 10.774}, "sites": [["La", "16c", 0, 0, 0], ["Hf", "16d", 0.5, 0.5, 0.5], ["O", "8a", 0.125, 0.125, 0.125], ["O", "48f", 0.4201, 0.125, 0.125]], "relaxed_in": "r²SCAN", "starting_structure": "a calculated one from the Materials Project"}, "ground_state": {"method": "r²SCAN", "program": "dft", "energy_above_hull_meV_per_atom": 0, "magnetic_order": "none"}, "notes_on_the_results": {"notes": ["The remaining notes are on the crystal's structure and ground state.", "Learned potentials relaxed some other structures of this formula and put them higher, and DFT didn't calculate them, so one may still be lower."]}, "run_times": {"this_property": ["r²SCAN relaxation in a fixed cell for the elastic constants, 2 runs (22 atoms, 4×4×4 k-mesh): 28 s (5 steps) and 36 s (4 steps) on 16 vCPUs (AMD EPYC)."]}}